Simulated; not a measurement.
{"property": "hyperfine couplings of a paramagnetic defect, as ESR and ENDOR would see them", "host": "β-Si₃N₄", "formula": "Si3N4", "defect": "Si on a site of N next to Si on a site of N", "symbol": "Si_N–Si_N", "charge": -1, "spin_S": "1/2", "lies_on": "site 1 of N's 2 kinds (3 Si at a mean 1.73 Å in the crystal) and site 1 of N's 2 kinds (3 Si at a mean 1.73 Å in the crystal)", "method": "Every coupling is calculated by DFT, and not measured, in the plane-wave PAW program VASP 6.6.1 (a patched build), with the tensors as in Szász, Hornos, Marsman and Gali (Phys. Rev. B 88, 075202). Each is under its method's name: the screened hybrid HSE06; DD-PBE0, an unscreened hybrid with a share of 1/ε∞ = 0.248 of exact exchange (with ε∞ from r²SCAN in our DFT code); the meta-GGA r²SCAN; or the GGA PBEsol. With less exact exchange a trapped carrier tends to spread further. The cell has 168 sites, on r²SCAN's lattice from our DFT code, with the Γ point alone, a cutoff of 400 eV and the PAW files N and Si_GW. The starting structure and the spin came from an earlier search over sites, shapes and spins, in r²SCAN and HSE06 in our DFT code. HSE06 relaxed it at that spin, aiming at forces under 0.05 eV/Å. Each method was then made self-consistent at that one structure and spin, from HSE06's orbitals. The contact term includes VASP's perturbative term for the core's polarisation at N, which VASP finds with a GGA's potential in every method. It leaves out the frozen core's polarisation at Si. The calculation is scalar-relativistic, with no spin–orbit coupling, and so has no g shift and no orbital term. It has no vibrations either. Nuclear spins, moments and abundances are from EasySpin's table, after Stone (IAEA INDC(NDS)-0658 and 0650).", "lab_check": "For nuclei other than transition-metal guests' own, the method passed its check against 73 measured couplings of 45 centres: HSE06's median error in a coupling's size was 7%, with 65 within 30%. DD-PBE0's was 7%, r²SCAN's 10% and PBEsol's 19%. HSE06's median error in 16 measured quadrupole couplings' sizes was 8%, and 58 of 71 centres had the point group of their source's model. Signs weren't checked, and many of the measured values were read from abstracts or from others' tables. Another 8 measured centres have no finished calculation.", "known_error": "In tests in HSE06 on a few centres, the largest coupling of the atom with the most spin changed by up to 7% in a cell twice as large (5 centres, in SiC, AlN, Si₃N₄ and HfO₂), by up to 3% with a higher cutoff and finer grids (9 centres), and by under 1% when relaxed further (10). In the first two of those tests, weaker couplings changed by up to 11% and 6%. All of those were at the Γ point. For five more centres in smaller cells of InGaZnO₄, In₂O₃ and ZnO, three of them at a mean-value point, the higher cutoff and finer grids changed none by over 4%. In narrower gaps the spin reaches further, and the errors are larger: for Se⁺ in Si, in PBEsol, 512 sites on a mesh changed the nearest Si's coupling by about 20%, and a weaker one by over a factor of two. Each PAW file was tested on a few small radicals or free ions, against all-electron X2C in PySCF in the same functional, with the coupling's operator by our own code. Each isotope below has VASP's error in a for the worst test with s-like spin, and for the worst with pure p or d spin, whose a comes from polarisation alone, where there was such a test. Those errors are percentages of the all-electron HSE06 value, and a positive one lies on the side away from zero. With p or d spin, much of r²SCAN's and PBEsol's difference from HSE06 in a is this error in the core's treatment, so b and the atoms' spins compare the functionals more fairly. The field gradients weren't tested in that way. Quadrupole couplings of B, Zn, Ga, Ge and In may be somewhat off. Searching 61 defects again, with three times the random moves, found a lower state at 7 of their 183 stable charges (4%).", "definitions": "Couplings are for H = S·A·I, with the state's whole spin S, and include the sign of the isotope's magnetic moment. The isotropic part a is the contact term. The axial part b is half of the dipolar principal value of largest size, so an axial tensor has a + 2b along its axis and a − b across it. At g = 2, 28.0 MHz splits a line by 1 mT. Vzz is the electric field gradient's principal value of largest size, and η is |Vxx − Vyy|/|Vzz|. In the methods other than HSE06, b and Vzz are from the principal values whose axes lie nearest to HSE06's. An atom's spin is the net spin, in electrons, of all the space that is nearer to it than to any other atom, so a vacancy's is shared among its neighbours. The parts by angular momentum are those within its PAW sphere, which misses much of a diffuse orbital and can take in some of a neighbour's. Places are in Å from the defect's middle. They and the axes are in the Cartesian frame of the primitive cell below. A small v is a vacancy.", "notes": ["In the search this charge was never the lowest, at any Fermi level in the gap, so it would be seen only out of equilibrium, as after light or irradiation."], "structure_in_HSE06": {"in_words": "One Si lies 0.34 Å from a 3-fold site of N, with 4 Si at 2.17 to 2.25 Å. One Si lies 0.35 Å from a 3-fold site of N, with 4 Si at 2.17 to 2.25 Å. Those two atoms are 2.25 Å apart.", "atoms_as_element_x_y_z_spin": ["Si 0.01 -0.01 1.12 0.04", "Si -0.01 0.01 -1.12 0.01", "Si -0.32 -2.13 1.42 0.00", "Si -0.32 -2.12 -1.44 0.00", "Si 2.01 0.81 1.38 0.25", "Si -1.79 1.23 -1.44 0.00", "Si 1.91 0.98 -1.48 0.03", "Si -1.78 1.22 1.42 0.01", "N 2.93 0.88 -0.13 0.12"]}, "spin_on_all_atoms_by_element": {"HSE06": {"N": 0.39, "Si": 0.61}, "DD-PBE0": {"N": 0.39, "Si": 0.61}, "r²SCAN": {"N": 0.39, "Si": 0.61}, "PBEsol": {"N": 0.4, "Si": 0.6}}, "isotopes": {"²⁹Si": {"I": "1/2", "γ/2π_MHz/T": -8.465, "natural_abundance_percent": 4.6832, "tests_on_radicals": {"with s-like spin": {"all_electron_a_in_HSE06_MHz": -416, "VASP's_error_percent": {"HSE06": 1, "r²SCAN": -5, "PBEsol": 2}}, "with pure p spin": {"all_electron_a_in_HSE06_MHz": -145, "VASP's_error_percent": {"HSE06": 3, "r²SCAN": -15, "PBEsol": 8}}, "VASP's_error_in_b_in_HSE06_percent": -1}}, "¹⁴N": {"I": "1", "γ/2π_MHz/T": 3.078, "Q_barn": 0.02044, "natural_abundance_percent": 99.632, "tests_on_radicals": {"with s-like spin": {"all_electron_a_in_HSE06_MHz": 127, "VASP's_error_percent": {"HSE06": 2, "r²SCAN": 13, "PBEsol": 5}}, "with pure p spin": {"all_electron_a_in_HSE06_MHz": 26.2, "VASP's_error_percent": {"HSE06": 6, "r²SCAN": 67, "PBEsol": 22}}, "VASP's_error_in_b_in_HSE06_percent": 3}}}, "about_the_shells": "No symmetry was imposed on the runs. The approximate point group has those of the crystal's operations that keep the nearby atoms within 0.07 Å (0.2 Å in a flexible network, if its bonds match), and the main spins and their couplings within 15%, in HSE06 or on a mesh if one was run. Spins and tensors are averaged over it, since the supercell and its k-point often have less symmetry than the defect. Where they split like nuclei by more than that, the group found is too low. A shell is the nuclei of one element that lie about as far from the defect's middle and whose principal values match within about 5% of the largest, by symmetry or by chance. Its values are their mean, and its place, neighbours and axis are those of one of them. Only the defect's own atoms, those with the most spin and the most strongly coupled are given, and none that lies nearly as close to the defect's image in the next cell. The values are for one frozen structure, whose spin can be gathered on fewer atoms than ESR finds. A real centre that hops or tunnels between like distortions shows their average, and one on another of the host's sites may differ.", "approximate_point_group": "C1", "shells": [{"nucleus": "²⁹Si", "count": 1, "role": "the defect's own", "place_Å": "0.01 -0.01 1.12", "from_the_nearest_atom_with_the_most_spin_Å": 2.17, "neighbours": "4 Si at 2.17 to 2.25 Å", "spin_on_each_atom": {"HSE06": 0.035, "DD-PBE0": 0.035, "r²SCAN": 0.034, "PBEsol": 0.036}, "spin_in_its_sphere_in_HSE06": {"s": 0.001, "p": 0.003, "d": 0.006}, "isotropic_a_MHz": {"HSE06": -9.07, "DD-PBE0": -9.13, "r²SCAN": -7.69, "PBEsol": -8.12}, "axial_b_MHz": {"HSE06": -2.03, "DD-PBE0": -2.04, "r²SCAN": -2.12, "PBEsol": -1.59}, "principal_values_in_HSE06_MHz": [-13.1, -8.1, -5.99], "axis_of_b_in_HSE06": "0.54 0.71 0.45"}, {"nucleus": "²⁹Si", "count": 1, "role": "the defect's own", "place_Å": "-0.01 0.01 -1.12", "from_the_nearest_atom_with_the_most_spin_Å": 3.31, "neighbours": "4 Si at 2.17 to 2.25 Å", "spin_on_each_atom": {"HSE06": 0.006, "DD-PBE0": 0.006, "r²SCAN": 0.005, "PBEsol": 0.009}, "spin_in_its_sphere_in_HSE06": {"d": 0.001}, "isotropic_a_MHz": {"HSE06": 3.54, "DD-PBE0": 3.54, "r²SCAN": 4.05, "PBEsol": 2.68}, "axial_b_MHz": {"HSE06": -0.34, "DD-PBE0": -0.34, "r²SCAN": -0.34, "PBEsol": -0.37}, "principal_values_in_HSE06_MHz": [4.15, 3.61, 2.85], "axis_of_b_in_HSE06": "0.77 -0.11 -0.62"}, {"nucleus": "²⁹Si", "count": 1, "role": "the one with the most spin in HSE06", "place_Å": "2.01 0.81 1.38", "neighbours": "3 N at 1.75 to 1.81 Å and 1 Si at 2.17 Å", "spin_on_each_atom": {"HSE06": 0.246, "DD-PBE0": 0.246, "r²SCAN": 0.242, "PBEsol": 0.22}, "spin_in_its_sphere_in_HSE06": {"s": 0.01, "p": 0.048, "d": 0.029}, "isotropic_a_MHz": {"HSE06": -85.0, "DD-PBE0": -83.9, "r²SCAN": -91.4, "PBEsol": -93.0}, "axial_b_MHz": {"HSE06": -18.6, "DD-PBE0": -18.6, "r²SCAN": -18.7, "PBEsol": -16.5}, "principal_values_in_HSE06_MHz": [-122, -67.3, -65.4], "axis_of_b_in_HSE06": "-0.56 0.82 0.06"}, {"nucleus": "²⁹Si", "count": 1, "place_Å": "1.52 0.72 4.32", "from_the_nearest_atom_with_the_most_spin_Å": 2.99, "neighbours": "4 N at 1.70 to 1.77 Å", "spin_on_each_atom": {"HSE06": 0.019, "DD-PBE0": 0.018, "r²SCAN": 0.019, "PBEsol": 0.02}, "spin_in_its_sphere_in_HSE06": {"s": 0.005, "p": 0.007, "d": 0.003}, "isotropic_a_MHz": {"HSE06": -48.3, "DD-PBE0": -48.1, "r²SCAN": -50.7, "PBEsol": -54.3}, "axial_b_MHz": {"HSE06": -2.76, "DD-PBE0": -2.76, "r²SCAN": -2.91, "PBEsol": -2.72}, "principal_values_in_HSE06_MHz": [-53.9, -45.6, -45.5], "axis_of_b_in_HSE06": "0.92 0.00 -0.39"}, {"nucleus": "¹⁴N", "count": 1, "place_Å": "2.93 0.88 -0.13", "from_the_nearest_atom_with_the_most_spin_Å": 1.77, "neighbours": "3 Si at 1.69 to 1.77 Å", "spin_on_each_atom": {"HSE06": 0.124, "DD-PBE0": 0.124, "r²SCAN": 0.126, "PBEsol": 0.117}, "spin_in_its_sphere_in_HSE06": {"s": 0.013, "p": 0.063}, "isotropic_a_MHz": {"HSE06": 38.7, "DD-PBE0": 38.8, "r²SCAN": 42.1, "PBEsol": 34.6}, "core's_part_of_a_in_HSE06_MHz": -4.57, "axial_b_MHz": {"HSE06": 5.43, "DD-PBE0": 5.44, "r²SCAN": 5.55, "PBEsol": 4.92}, "principal_values_in_HSE06_MHz": [49.6, 33.6, 33.0], "axis_of_b_in_HSE06": "0.25 0.83 -0.50", "quadrupole_coupling_eQVzz/h_MHz": {"HSE06": -1.31, "DD-PBE0": -1.31, "r²SCAN": -1.22, "PBEsol": -1.22}, "η_in_HSE06": 0.66}, {"nucleus": "²⁹Si", "count": 1, "place_Å": "-1.78 1.22 1.42", "from_the_nearest_atom_with_the_most_spin_Å": 3.81, "neighbours": "3 N at 1.73 Å and 1 Si at 2.19 Å", "spin_on_each_atom": {"HSE06": 0.013, "DD-PBE0": 0.013, "r²SCAN": 0.013, "PBEsol": 0.013}, "spin_in_its_sphere_in_HSE06": {"s": 0.004, "p": 0.004, "d": 0.001}, "isotropic_a_MHz": {"HSE06": -36.9, "DD-PBE0": -36.7, "r²SCAN": -38.4, "PBEsol": -41.1}, "axial_b_MHz": {"HSE06": -1.82, "DD-PBE0": -1.83, "r²SCAN": -1.84, "PBEsol": -1.55}, "principal_values_in_HSE06_MHz": [-40.5, -35.2, -35.0], "axis_of_b_in_HSE06": "-0.64 0.74 0.20"}, {"nucleus": "²⁹Si", "count": 1, "place_Å": "5.10 -3.25 -0.01", "from_the_nearest_atom_with_the_most_spin_Å": 5.29, "neighbours": "4 N at 1.73 to 1.74 Å", "spin_on_each_atom": {"HSE06": 0.011, "DD-PBE0": 0.011, "r²SCAN": 0.011, "PBEsol": 0.012}, "spin_in_its_sphere_in_HSE06": {"s": 0.003, "p": 0.004, "d": 0.001}, "isotropic_a_MHz": {"HSE06": -32.0, "DD-PBE0": -32.0, "r²SCAN": -33.2, "PBEsol": -33.7}, "axial_b_MHz": {"HSE06": -1.72, "DD-PBE0": -1.72, "r²SCAN": -1.78, "PBEsol": -1.71}, "principal_values_in_HSE06_MHz": [-35.4, -30.3, -30.2], "axis_of_b_in_HSE06": "0.88 -0.37 0.30"}, {"nucleus": "²⁹Si", "count": 1, "place_Å": "3.98 -0.48 0.06", "from_the_nearest_atom_with_the_most_spin_Å": 2.7, "neighbours": "4 N at 1.72 to 1.80 Å", "spin_on_each_atom": {"HSE06": 0.151, "DD-PBE0": 0.151, "r²SCAN": 0.151, "PBEsol": 0.137}, "spin_in_its_sphere_in_HSE06": {"s": 0.001, "p": 0.027, "d": 0.022}, "isotropic_a_MHz": {"HSE06": 0.38, "DD-PBE0": 0.74, "r²SCAN": -5.83, "PBEsol": -5.62}, "axial_b_MHz": {"HSE06": -11.1, "DD-PBE0": -11.0, "r²SCAN": -11.4, "PBEsol": -10.6}, "principal_values_in_HSE06_MHz": [-21.7, 12.0, 10.9], "axis_of_b_in_HSE06": "0.73 0.32 -0.60"}], "agreement_between_methods": {"about": "Each is against HSE06. The overlap is 1 − Σ|s − s′|/Σ(|s| + |s′|) over all atoms, and is 1 where their spins are the same. The counts and the mean are over the shells above that have a principal value of 5 MHz or more in HSE06, and the mean is of the changes' sizes, in the principal value whose axis lies nearest to that of HSE06's largest. DD-PBE0 has nearly HSE06's share of exact exchange in this host, so their agreement is little test.", "DD-PBE0": {"overlap_of_the_atoms'_spins": 1.0, "shells_with_the_same_sign_of_a": "7 of 7", "same_strongest_shell": true, "mean_change_in_the_largest_principal_value_percent": 1}, "r²SCAN": {"overlap_of_the_atoms'_spins": 0.98, "shells_with_the_same_sign_of_a": "6 of 7", "same_strongest_shell": true, "mean_change_in_the_largest_principal_value_percent": 9}, "PBEsol": {"overlap_of_the_atoms'_spins": 0.94, "shells_with_the_same_sign_of_a": "6 of 7", "same_strongest_shell": true, "mean_change_in_the_largest_principal_value_percent": 11}}, "host_crystal": {"space_group": "P6_3/m", "primitive_cell_Å": ["0.0000 0.0000 -2.9061", "3.8027 -6.5865 0.0000", "-7.6055 0.0000 0.0000"], "supercell_matrix": [[0, 2, 1], [0, 1, -1], [-4, -1, 0]], "nearest_image_Å": 13.2}, "run_times": ["a rough start in PBEsol or PBEsol+U, an HSE06 relaxation, and the couplings in HSE06 and then in the three other methods, in VASP (168 atoms): 2,673 s on 16 vCPUs (AMD EPYC)."]}